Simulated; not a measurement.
{"formula": "C10H26IKN2O6", "space_group": "P-1", "property": "band gap under pressure", "method": {"name": "r²SCAN+rVV10, from cells of slightly less and more volume with the shape and atoms relaxed, at 0 K", "program": "dft", "known_error": "In our tests of r²SCAN on nine mostly stiff crystals without moments, the gap's dE/d ln V was on average 1.0 eV from the measured one and its dE/dP 7 meV per GPa, though a soft crystal's error per GPa can be many times that."}, "notes": ["Its molecules, chains or layers are only weakly bound to one another, so the modulus, and any slope per GPa, is rough.", "The slopes leave out spin–orbit coupling, which can change them.", "The remaining notes are on the crystal's structure and ground state.", "The gap in r²SCAN+rVV10 is typically 20 to 30% too narrow, by our tests.", "With spin–orbit coupling a gap in r²SCAN+rVV10 is usually too narrow, so it needn't be nearer the real one than the gap without."], "caution": "Some of these results are doubtful; see the notes after them.", "structure": {"cell": {"a": 5.646, "b": 5.546, "c": 13.739, "alpha": 84.82, "beta": 82.92, "gamma": 75.9}, "sites": [["K", "1a", 0, 0, 0], ["C", "2i", 0.2778, 0.6183, 0.7755], ["C", "2i", 0.3339, 0.3225, 0.6487], ["C", "2i", 0.3391, 0.7208, 0.2436], ["C", "2i", 0.4133, 0.3746, 0.3638], ["C", "2i", 0.4142, 0.917, 0.1683], ["O", "2i", 0.2579, 0.5121, 0.042], ["O", "2i", 0.2319, 0.0926, 0.1511], ["O", "2i", 0.3697, 0.1072, 0.869], ["N", "2i", 0.4623, 0.4598, 0.7058], ["H", "2i", 0.1503, 0.7515, 0.7323], ["H", "2i", 0.1828, 0.4988, 0.8241], ["H", "2i", 0.3511, 0.4556, 0.9811], ["H", "2i", 0.1995, 0.4593, 0.6095], ["H", "2i", 0.2106, 0.8153, 0.302], ["H", "2i", 0.2446, 0.2034, 0.7002], ["H", "2i", 0.2797, 0.4903, 0.4148], ["H", "2i", 0.2473, 0.6108, 0.2057], ["H", "2i", 0.2525, 0.3542, 0.0809], ["H", "2i", 0.3732, 0.7163, 0.8171], ["H", "2i", 0.3207, 0.2758, 0.3213], ["H", "2i", 0.4703, 0.2125, 0.5968], ["H", "2i", 0.4475, 0.7558, 0.5969], ["I", "1b", 0, 0, 0.5]], "relaxed_in": "r²SCAN+rVV10", "starting_structure": "a measured one from the Crystallography Open Database"}, "values": {"gap_slope_with_pressure_meV_per_GPa": -24.4, "gap_slope_with_log_volume_eV": 0.34, "least_direct_gap_slope_with_log_volume_eV": null, "hydrostatic_bulk_modulus_GPa": 14.0}, "ground_state": {"method": "r²SCAN+rVV10", "program": "dft", "energy_above_hull_meV_per_atom": 115, "band_gap_eV": 5.07, "band_gap_with_spin_orbit_eV": 4.81, "magnetic_order": "none"}, "notes_on_the_results": {"notes": ["With 2% less and more volume (steps of 0.02 in ln V), and the shape and atoms relaxed, the pressure changes by +0.31 and −0.25 GPa, which is a bulk modulus of 14.0 GPa. Each 1% of volume changes a by 0.48%, b by 0.40% and c by 0.26%, and the angles too.", "The r²SCAN+rVV10 gap changes by −8 meV when squeezed and by +6 meV when stretched, so dE/d ln V is 0.34 eV and dE/dP is −24.4 meV per GPa.", "The least direct gap changes by −17 meV when squeezed and by −19 meV when stretched. Those make no single slope. The squeezed side alone gives a dE/d ln V of 0.86 eV and the stretched side −0.95, and neither counts as a result.", "A slope of under 1 eV in the volume is within the method's error, so even its sign is unsure.", "The remaining notes are on the crystal's structure and ground state.", "The crystal's relaxation moved far from the starting structure.", "Its volume ends 6% smaller than in the measured structure from which it began. The calculation leaves out thermal and zero-point expansion."]}, "run_times": {"this_property": ["r²SCAN+rVV10 relaxation in a fixed cell, 11 runs (46 atoms, 112 k-points): from 25 s (1 step) to 61 s (8 steps) on 16 vCPUs (AMD EPYC), summing to 8.2 min.", "r²SCAN+rVV10 single point with band energies, 3 runs (46 atoms, 24 k-points): from 11 s to 12 s (both of those: bands at 69 k-points) on 16 vCPUs (AMD EPYC), summing to 35 s.", "Together these used 2.3 vCPU-hours."]}}